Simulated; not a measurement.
{"formula": "KMn(SO4)2", "space_group": "C2/m", "property": "magnetic ground state among collinear orders", "method": {"name": "r²SCAN+U (U = 1.7 eV on Mn)", "program": "dft", "known_error": "On oxides and halides with a U in our tests, it told rightly whether a magnet has a net moment or is an antiferromagnet in 158 of 184, missed measured ordered moments by 0.3 μB on average, and gave an order to 10 of 11 that really have none. Its competing phases and elements may have used any of our builds. Put on one zero, their energies agreed within 0.13 meV per atom in nine of ten, but about one magnetic run in fifty ended in another state."}, "notes": ["The moments are spins alone, and a site's is that within a sphere whose radius is about 0.4 of its atom's shortest bond.", "In our tests on oxides, the gap in r²SCAN with a U missed measured ones by 0.5 eV on average, and was about as often too wide as too narrow."], "caution": "Some of these results are doubtful; see the notes after them.", "structure": {"cell": {"a": 8.441, "b": 5.09, "c": 7.818, "beta": 92.22}, "sites": [["K", "2a", 0, 0, 0], ["Mn", "2c", 0, 0, 0.5], ["S", "4i", 0.3716, 0, 0.6982], ["O", "4i", 0.2492, 0, 0.5628], ["O", "4i", 0.3168, 0, 0.8714], ["O", "8j", 0.023, 0.2623, 0.3209]], "relaxed_in": "r²SCAN+U (U = 1.7 eV on Mn)", "starting_structure": "a calculated one, made by putting other elements into a structure from the Materials Project or the Crystallography Open Database and relaxing it with the learned potential PET-OMat"}, "values": {"magnetic_order": "antiferromagnetic", "kind_of_order_is_decided_in_this_method": true, "net_moment_μB_per_formula_unit": 0.0, "site_moments_μB": {"Mn": [3.45, -3.45]}, "list_of_orders": [{"order": "the ground state's order (spins opposed in half of the Mn–Mn pairs at 4.93 Å and none at 7.82 Å)", "energy_meV_per_magnetic_atom": -4.2}, {"order": "spins opposed in half of the Mn–Mn pairs at 4.93 Å and all at 7.82 Å", "energy_meV_per_magnetic_atom": -4.2}, {"order": "spins opposed in all of the Mn–Mn pairs at 4.93 Å and all at 7.82 Å", "energy_meV_per_magnetic_atom": -2.1}, {"order": "spins opposed in all of the Mn–Mn pairs at 4.93 Å and none at 7.82 Å", "energy_meV_per_magnetic_atom": -2.1}, {"order": "parallel spins", "energy_meV_per_magnetic_atom": 0}]}, "ground_state": {"method": "r²SCAN+U", "program": "dft", "energy_above_hull_meV_per_atom": 0}, "notes_on_the_results": {"notes": ["By their coarse meshes of k-points, the list's energies can be several meV off.", "Spins are opposed in half of the Mn–Mn pairs at 4.93 Å and in all at 5.09 Å. The spins form alternating (110) layers, 4.4 Å apart.", "This is the lowest state found from six collinear starts. The list's distances and energies, per Mn, are from rougher runs with fewer k-points, on the structure relaxed from parallel spins. With the full k-points, and relaxed only where that promised a gain, this state lies 4.2 meV per Mn below parallel spins. Relaxing this order promised next to no gain, so its structure is the one to which the parallel start relaxed. The list leaves out further states, from 0.0 up.", "The electrons with a U may settle in several states, and this is the lowest that a search found in this cell."]}}